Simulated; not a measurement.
{"formula": "LaIr3Si7", "space_group": "R-3c", "property": "band gap under pressure", "method": {"name": "r²SCAN, from cells of slightly less and more volume with the shape and atoms relaxed, at 0 K", "program": "dft", "known_error": "In our tests of r²SCAN on nine mostly stiff crystals without moments, the gap's dE/d ln V was on average 1.0 eV from the measured one and its dE/dP 7 meV per GPa, though a soft crystal's error per GPa can be many times that."}, "notes": ["The slopes leave out spin–orbit coupling, which can change them.", "The remaining notes are on the crystal's structure and ground state.", "In an intermetallic compound, boride, carbide or silicide of a transition metal, the gap in r²SCAN can be too wide as well as too narrow."], "caution": "Some of these results are doubtful; see the notes after them.", "structure": {"cell": {"a": 7.682, "c": 20.334}, "sites": [["La", "6b", 0, 0, 0], ["Ir", "18e", 0.3172, 0, 0.25], ["Si", "6a", 0, 0, 0.25], ["Si", "36f", 0.0111, 0.1991, 0.1382]], "relaxed_in": "r²SCAN", "starting_structure": "a calculated one from the Alexandria database"}, "values": {"gap_slope_with_pressure_meV_per_GPa": -8.4, "gap_slope_with_log_volume_eV": 1.51, "least_direct_gap_slope_with_log_volume_eV": 0.85, "hydrostatic_bulk_modulus_GPa": 180}, "ground_state": {"method": "r²SCAN", "program": "dft", "energy_above_hull_meV_per_atom": 25, "band_gap_eV": 0.28, "band_gap_with_spin_orbit_eV": 0.28, "magnetic_order": "none"}, "notes_on_the_results": {"notes": ["With 1% less and more volume (steps of 0.01 in ln V), and the shape and atoms relaxed, the pressure changes by +1.84 and −1.76 GPa, which is a bulk modulus of 180 GPa. Each 1% of volume changes a by 0.33% and c by 0.34%.", "The r²SCAN gap changes by −15 meV when squeezed and by +15 meV when stretched, so dE/d ln V is 1.51 eV and dE/dP is −8.4 meV per GPa.", "The least direct gap changes by −9 meV when squeezed and by +8 meV when stretched, so its dE/d ln V is 0.85 eV and its dE/dP is −4.7 meV per GPa.", "A slope of under 1 eV in the volume is within the method's error, so even its sign is unsure."]}, "run_times": {"this_property": ["r²SCAN relaxation in a fixed cell, 5 runs (22 atoms, 5×5×5 k-mesh): from 11 s (1 step) to 24 s (3 steps) on 16 vCPUs (Intel Xeon), summing to 79 s.", "r²SCAN single point with band energies, 3 runs (22 atoms, 4×4×4 k-mesh, bands at 63 k-points): 10 to 21 s each on 16 vCPUs, summing to 46 s.", "Together these used 33 vCPU-minutes."]}}